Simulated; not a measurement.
{"formula": "MoO2", "space_group": "P4_2/mnm", "property": "Bader charges", "method": {"name": "r²SCAN+U (U = 2.7 eV on Mo), with Bader's analysis of the density", "program": "our DFT code", "known_error": "In our tests on over 100 crystals, our DFT code's and VASP's mean charges of an element differed by 0.01 e in the median, and by about 0.3 e at most, in perchlorates, where our DFT code's match a calculation with all the electrons."}, "notes": ["A Bader charge is not an oxidation state: in a salt it's usually smaller, and in an alloy it also counts how the atoms share the space.", "Our own script averages the atoms' charges, and gives any maximum of the density on a bond between two like atoms of a non-metal or metalloid to those atoms.", "Electrons between the atoms, as in an electride, count as an atom's unless the density has a maximum there.", "The remaining notes are on the crystal's structure and ground state.", "r²SCAN+U can choose the wrong magnetic order, or give one to a crystal that really has none."], "caution": "The crystal's structure or ground state is in some doubt; see the notes after the results.", "structure": {"cell": {"a": 4.655, "c": 3.201}, "sites": [["Mo", "2a", 0, 0, 0], ["O", "4f", 0.3033, 0.3033, 0]], "relaxed_in": "r²SCAN+U (U = 2.7 eV on Mo)", "starting_structure": "a calculated one from the Materials Project"}, "values": {"mean_charges_e": {"Mo": 2.37, "O": -1.18}, "mean_basin_volumes_Å3": {"Mo": 10.7, "O": 12.0}}, "ground_state": {"method": "r²SCAN+U", "program": "our DFT code", "energy_above_hull_meV_per_atom": 0, "magnetic_order": "ferromagnetic"}, "notes_on_the_results": {"notes": ["The remaining notes are on the crystal's structure and ground state.", "The crystal's relaxation moved far from the starting structure.", "The crystal's relaxation began in space group P2_1/c with 12 atoms in the primitive cell, and ended within 0.03 Å of the higher symmetry of space group P4_2/mnm.", "Learned potentials relaxed some other structures of this formula and put them higher, and DFT didn't calculate them, so one may still be lower.", "The crystal comes out as a metal with its U, which suits insulators: a U favours moments, and an order of charges or orbitals that would open a gap can be missed.", "A U works against bonds between atoms of Mo or W, and favours moments in their place: in our tests with r²SCAN, it removed the pairs of MoO₂'s measured structure, and took the real La₂Mo₂O₇ from 9 to 67 meV per atom above the hull. Here such atoms have moments and lie near enough to bond, so those moments, the structure and any gap may be false, and the crystal may seem more stable than it is."]}, "run_times": {"this_property": ["Our DFT code, r²SCAN+U single point with Bader charges (12 atoms, 672 k-points, spin-polarised): 35 s on 16 vCPUs (Intel Xeon)."]}}